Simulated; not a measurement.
{"formula": "CaFeAsF", "space_group": "P4/nmm", "property": "phonon spectrum", "method": {"name": "harmonic phonons by finite displacements in r²SCAN", "program": "The DFT code for the forces and phonopy 4.13 for the interpolation, with our own scripts for the force constants and sums", "known_error": "In our tests of r²SCAN on magnetic insulators, mostly with a U, the highest optical frequency at Γ, without any longitudinal shift, was typically 1% from the measured one and at worst 35% (17 crystals), and the entropy, which lacks the spins' part, up to 22% too low (4)."}, "notes": ["The force constants are from frozen waves at 6 distinct wavevectors, on a superlattice that is at least 7 Å across.", "Its magnetic state has less symmetry than its space group, as has any distortion that comes with it, which can split modes, and where it makes two kinds of one named point, the softer is listed.", "The LO–TO splitting is from Born charges and ε∞ found by perturbation theory with PBEsol+U, on the crystal as relaxed in PBEsol+U, with a U of 3.5 eV on Fe, so the longitudinal modes and the highest frequency are less sure than the rest.", "The optical frequencies at Γ are without the shift of the longitudinal modes.", "On a superlattice under 10 Å across the displacements may be off by 5% or more, since it has few of the long waves on which they rest.", "The sums over the modes are given whether or not the crystal survives to each temperature, and leave out anharmonicity, thermal expansion and the spins' part.", "An instability between the calculated wavevectors could be missed, as could a weak one to a uniform strain.", "The Debye temperature is that of a Debye spectrum with the same mean frequency, and can lie far from the usual one, which rests on the sound waves.", "The dispersion's lines are in the reciprocal axes of the conventional cell, and run from Γ up to the wave that doubles the primitive cell. A point with * is interpolated, which is least sure for the lowest branches, and can make a real mode imaginary. At ζ = 0 the longitudinal modes have their shift for that direction. On a superlattice under 10 Å across, a low mode with * can be off by half or more, as one was in our test of HfVGe. The moments make some equivalent directions unlike. Each line is only one of those, and its indices don't say which.", "The remaining notes are on the crystal's structure and ground state.", "In square sheets of Fe in tetrahedra, r²SCAN gives moments that are too large, and often a gap. Real crystals with such sheets are mostly metals, with smaller moments or, as in FeSe and LiFeAs, no magnetic order.", "r²SCAN can choose the wrong magnetic order, or give one to a crystal that really has none."], "caution": "The crystal's structure or ground state is in some doubt; see the notes after the results.", "values": {"has_imaginary_modes": false, "highest_frequency_cm-1": 426, "optical_frequencies_at_gamma_cm-1": [93, 98, 100, 128, 132, 166, 175, 182, 204, 221, 240, 245, 246, 256, 258, 259, 262, 281, 308, 320, 341], "highest_longitudinal_frequency_at_gamma_cm-1": 421, "frequencies_at_zone_boundary_cm-1": {"Z": [48, 51, 63, 71, 74, 103, 109, 145, 166, 171, 202, 204, 221, 240, 245, 246, 255, 259, 261, 273, 282, 320, 341, 426], "M": [87, 116, 117, 126, 156, 158, 161, 162, 164, 184, 194, 201, 205, 206, 229, 244, 253, 253, 263, 264, 266, 278, 347, 363], "A": [90, 117, 119, 128, 155, 156, 162, 163, 164, 182, 193, 201, 205, 206, 230, 245, 254, 258, 262, 263, 263, 280, 347, 362], "X": [92, 92, 102, 102, 135, 135, 142, 142, 159, 159, 225, 225, 234, 234, 249, 249, 256, 256, 267, 267, 291, 291, 315, 315], "R": [93, 93, 102, 102, 127, 127, 142, 142, 163, 163, 226, 226, 239, 239, 244, 244, 255, 255, 269, 269, 291, 291, 315, 315]}, "dispersion_cm-1": {"(ζ, 0, 0)": {"ζ = 0": [0, 0, 0, 95, 98, 105, 128, 132, 166, 175, 182, 204, 221, 240, 245, 246, 257, 258, 262, 276, 281, 308, 320, 341], "ζ = 1/8*": [32, 33, 53, 100, 103, 111, 118, 139, 167, 182, 183, 200, 221, 230, 243, 247, 248, 249, 260, 276, 287, 291, 318, 338], "ζ = 1/4*": [62, 66, 87, 109, 112, 113, 127, 146, 163, 177, 201, 202, 206, 228, 233, 246, 251, 261, 265, 268, 277, 305, 311, 331], "ζ = 3/8*": [85, 87, 93, 109, 119, 128, 141, 154, 154, 165, 208, 220, 229, 237, 241, 244, 254, 257, 269, 270, 279, 303, 313, 320], "ζ = 1/2": [92, 92, 102, 102, 135, 135, 142, 142, 159, 159, 225, 225, 234, 234, 249, 249, 256, 256, 267, 267, 291, 291, 315, 315]}, "(ζ, ζ, 0)": {"ζ = 0": [0, 0, 0, 98, 100, 101, 128, 132, 166, 175, 182, 204, 221, 240, 245, 246, 256, 258, 262, 277, 281, 308, 320, 341], "ζ = 1/8*": [28, 43, 71, 102, 106, 114, 122, 138, 168, 183, 186, 195, 210, 223, 227, 235, 249, 251, 259, 273, 274, 295, 307, 345], "ζ = 1/4*": [69, 79, 99, 106, 115, 124, 139, 150, 181, 182, 184, 192, 209, 212, 223, 238, 247, 251, 262, 263, 263, 275, 315, 352], "ζ = 3/8*": [83, 105, 116, 120, 133, 149, 152, 165, 168, 175, 190, 213, 218, 222, 230, 243, 243, 245, 250, 263, 265, 274, 337, 359], "ζ = 1/2": [87, 116, 117, 126, 156, 158, 161, 162, 164, 184, 194, 201, 205, 206, 229, 244, 253, 253, 263, 264, 266, 278, 347, 363]}, "(0, 0, ζ)": {"ζ = 0": [0, 0, 0, 93, 98, 100, 132, 151, 166, 175, 182, 204, 221, 240, 245, 246, 256, 259, 262, 273, 281, 320, 341, 421], "ζ = 1/8*": [14, 15, 22, 88, 96, 102, 135, 144, 166, 175, 187, 204, 221, 240, 245, 246, 256, 259, 262, 273, 281, 320, 341, 422], "ζ = 1/4*": [28, 30, 44, 79, 88, 106, 129, 139, 166, 173, 194, 204, 221, 240, 245, 246, 256, 259, 262, 273, 281, 320, 341, 423], "ζ = 3/8*": [41, 43, 63, 70, 78, 108, 113, 144, 166, 172, 200, 204, 221, 240, 245, 246, 255, 259, 261, 273, 282, 320, 341, 425], "ζ = 1/2": [48, 51, 63, 71, 74, 103, 109, 145, 166, 171, 202, 204, 221, 240, 245, 246, 255, 259, 261, 273, 282, 320, 341, 426]}}, "density_of_states": {"bin_width_cm-1": 25, "percent_of_modes": [0, 1, 2, 8, 10, 8, 9, 6, 8, 17, 15, 6, 4, 4, 1, 0, 0]}, "mean_frequency_cm-1": 203, "mean_frequency_by_element_cm-1": {"Ca": 185, "Fe": 194, "As": 167, "F": 264}, "debye_temperature_of_the_mean_frequency_K": 389, "widest_gap_cm-1": 0, "zero_point_energy_meV_per_atom": 37.7, "vibrational_free_energy_meV_per_atom": {"50 K": 37, "100 K": 35, "200 K": 20, "298 K": -5, "600 K": -124, "1000 K": -340}, "vibrational_entropy_J_per_K_mol_atoms": {"50 K": 2.0, "100 K": 8.1, "200 K": 20.0, "298 K": 28.8, "600 K": 45.4, "1000 K": 58.0}, "isochoric_heat_capacity_J_per_K_mol_atoms": {"50 K": 4.8, "100 K": 13.2, "200 K": 20.7, "298 K": 22.8, "600 K": 24.4, "1000 K": 24.7}, "isochoric_specific_heat_at_298_K_J_per_g_K": 0.481, "mean_on_site_force_constant_N_per_m": {"Ca": 90, "Fe": 140, "As": 144, "F": 83}, "rms_displacement_along_one_axis_at_298_K_Å": {"Ca": 0.093, "Fe": 0.086, "As": 0.085, "F": 0.097}, "rms_displacement_along_one_axis_at_0_K_Å": {"Ca": 0.051, "Fe": 0.044, "As": 0.041, "F": 0.061}, "rms_displacement_by_axis_at_298_K_Å": {"Ca": {"c": 0.1, "perpendicular to c": 0.089}, "Fe": {"c": 0.093, "perpendicular to c": 0.083}, "As": {"c": 0.087, "perpendicular to c": 0.083}, "F": {"c": 0.105, "perpendicular to c": 0.093}}}, "structure": {"origin_choice": 2, "cell": {"a": 3.915, "c": 8.583}, "sites": [["Ca", "2c", 0.25, 0.25, 0.3502], ["Fe", "2a", 0.75, 0.25, 0], ["As", "2c", 0.25, 0.25, 0.8314], ["F", "2b", 0.75, 0.25, 0.5]], "relaxed_in": "r²SCAN", "starting_structure": "a calculated one from the Open Quantum Materials Database"}, "ground_state": {"method": "r²SCAN", "program": "dft", "energy_above_hull_meV_per_atom": 0, "magnetic_order": "antiferromagnetic"}, "notes_on_the_results": {"notes": ["The zone's boundary is listed only where a wave doubles the cell. The softest mode there has 54% of its kinetic energy on As and 44% on Fe, and moves the atoms mostly perpendicular to c.", "The spectrum has no gap wider than 6 cm⁻¹.", "The forces are those of its calculated antiferromagnetic order at 0 K.", "The remaining notes are on the crystal's structure and ground state.", "In its magnetic order, a distortion strains the crystal by up to 1.5%, which is averaged out in the structure that is given."]}, "run_times": {"this_property": ["r²SCAN single point, 35 runs (spin-polarised): from 30 s (16 atoms, 192 k-points) to 4.3 min (32 atoms, 96 k-points) on 16 vCPUs, summing to 51 min.", "PBEsol+U single point, 7 runs (16 atoms, spin-polarised): from 9 s (24 k-points, light settings) to 33 s (192 k-points) on 4 vCPUs (AMD EPYC), summing to 1.8 min.", "PBEsol+U relaxation (16 atoms, 72 k-points, spin-polarised, 6 steps): 13 s on 16 vCPUs (AMD EPYC).", "PBEsol+U search for the lowest filling of the orbitals (16 atoms, 9 k-points, spin-polarised, light settings): 6 s on 4 vCPUs (AMD EPYC).", "PBEsol+U single point with band energies, 2 runs (16 atoms, 147 k-points, spin-polarised): 11 s (bands at 19 k-points) and 30 s (bands at 93 k-points) on 16 vCPUs (AMD EPYC).", "PBEsol+U DFPT permittivity and Born charges with their ground state (16 atoms, 147 k-points, 392-point k-mesh for the density and further k-points of its own for the field's response, spin-polarised): 2.3 min on 32 vCPUs (AMD EPYC).", "phonopy, phonon spectrum and thermal properties from given force constants (8 atoms): 2 s on 4 vCPUs (AMD EPYC).", "phonopy, phonon density of states from given force constants (8 atoms): 3 s on 4 vCPUs (AMD EPYC).", "phonopy, phonon dispersion from given force constants (8 atoms): 1 s on 4 vCPUs (AMD EPYC).", "Together these used 15 vCPU-hours."]}}